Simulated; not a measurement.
{"material": "amorphous SiO₂/largely crystalline HfO₂ with an oxide layer of 50% Nd and 50% W", "family": "dipole layers between amorphous silica and largely crystalline hafnia", "design": {"dopant": "W", "codopant": "Nd", "share": 50}, "added_cations_1e14_per_cm2": {"Nd": 3.63, "W": 3.63}, "method": "Learned potentials made this structure. NEP89 quenched the two films, and PET-MAD relaxed them, and then, with every mass set to 25 u, melted the middle of the stack at 5000 K, held it at 3200 K for 4.5 ps, cooled it to 1400 K in 9 ps and then to 100 K, and relaxed it. r²SCAN in our DFT code at 500 eV (PAW, Γ point, dipole correction) then relaxed it for up to 12 steps, towards 0.12 eV/Å. Atoms tagged 0 stayed where the potentials put them, and those tagged 2 moved as one body. The undoped stacks' and crystalline oxides' values were calculated beforehand in our DFT code, with the same PAW files. A threshold shift is the vacuum step of a blank, which is the same stack with a layer of HfO₂, less this stack's. The learned potential is poor for open 4f shells, so it melted La in place of Nd, and only the DFT relaxation tells the two apart. There Nd is trivalent, with its 4f electrons held in the core, so their levels are left out of the gap.", "check_against_measurements": "This method missed its check: for six elements, differences between mean shifts were 0.32 V off, where 0.25 was allowed and predicting no change gives 0.44. That supports a large change's direction, and not its size. The other quantities are unchecked. No measured shift was compared for Nd. No measured shift was compared for W.", "limits": "There is no silicon channel, gate metal or fixed charge, and the layer was put at the interface by hand. The potentials have no explicit long-range electrostatics. PET-MAD's energies favour large dipoles more than r²SCAN's do, so it probably exaggerates differences between layers. The slab's free faces can set its gap. The melt's height is fixed by an assumed volume for each oxide, which the added thickness mostly repeats.", "note": "This is one small glass. Its step scatters from glass to glass by 0.6 to 1.2 V, depending on the layer, so only the mean of many is a prediction. A state's shares are as our DFT code divides it among the atoms, and another division would give other shares.", "caution": "Some of these results are doubtful; see the notes after them.", "zero_of_the_shifts": "The blank only adds HfO₂ to HfO₂, which should shift nothing, yet its vacuum step lies 0.26 ± 0.05 V from that of the stack with no layer, for an unknown cause. So the zero of these shifts is unsure by about that much, and those from the blank were mostly more negative than the measured ones.", "threshold_shift_of_all_cells_V": {"mean": -0.322, "standard_error": 0.081, "cells": 128, "mean_from_the_stack_with_no_layer": -0.058}, "r2SCAN": {"vacuum_step_hafnia_less_silica_eV": -0.144, "slab_gap_eV": 3.225, "highest_filled_state_shares": {"Si": 0.0, "O": 0.95, "Hf": 0.05, "Nd": 0.0, "W": 0.0}, "lowest_empty_state_shares": {"Si": 0.01, "O": 0.41, "Hf": 0.0, "Nd": 0.02, "W": 0.56}, "threshold_shift_V": -1.252, "largest_force_left_eV_per_angstrom": 0.119, "dopants": {"Nd": {"effective_coordination_number": 4.94, "oxygen_bond_angstrom": 2.35, "share_of_its_oxygens_on_Si": 0.52, "share_of_its_oxygens_on_Hf": 0.29}, "W": {"effective_coordination_number": 4.15, "oxygen_bond_angstrom": 1.814, "share_of_its_oxygens_on_Si": 0.29, "share_of_its_oxygens_on_Hf": 0.24}}, "Si_O_Si_bridges": 42, "oxygens_on_one_Si": 12, "O_O_bonds": 0}, "structure_from_the_learned_potentials": {"cell_angstrom": [10.5, 10.5, 30.0], "elements": "Si O O Si O O O O O O O O O O Si O O O O Si O Si O Si O O O Si O O Si O Si Si O O O O O Si O O Si Si Si Si Si O O O O O O Si Si O O O Si Si Si Si O O O O O O Si Si O O O O Hf O O Hf Hf O O Hf O O O O O Hf Hf O O Hf Hf O O Hf O O O O O Hf O O O Hf Hf Hf O O Hf O O O Hf O O O O O O O O Hf O Hf Hf Hf Hf O O O O O O O O Hf Hf Hf Hf O O O O O O O O Nd O W O O O W Nd O O W Nd O O O O O W O Nd O", "tags": "10011111001101001000000010101101100110010001010000011001001111001111100122122122222111111222112121112121222112121222112211221121211122121222111111111111111111111111111111", "positions_angstrom": [[5.856, 5.419, 9.85], [6.033, 1.217, 6.265], [3.886, 8.082, 8.581], [2.672, 1.926, 11.538], [9.393, 2.923, 11.327], [0.118, 7.021, 11.705], [10.063, 0.727, 9.798], [7.137, 4.429, 10.38], [4.447, 2.524, 7.992], [1.002, 2.716, 5.229], [3.014, 3.348, 12.212], [7.206, 1.767, 10.596], [8.086, 0.843, 7.951], [1.417, 7.682, 9.663], [3.244, 1.565, 8.522], [6.092, 9.52, 7.798], [1.266, 2.964, 16.809], [9.304, 9.105, 8.0], [6.905, 5.936, 5.994], [1.547, 9.244, 5.832], [5.449, 5.414, 8.244], [9.769, 4.477, 8.461], [0.288, 3.91, 7.361], [2.596, 6.413, 5.955], [6.324, 10.389, 12.33], [10.462, 9.365, 5.553], [7.982, 9.771, 10.211], [6.982, 0.121, 6.968], [2.158, 5.452, 10.873], [4.648, 4.914, 10.809], [2.14, 1.703, 5.843], [9.562, 4.292, 15.741], [3.368, 4.91, 11.825], [4.805, 9.402, 8.769], [7.857, 9.764, 5.899], [8.867, 3.227, 8.922], [3.493, 4.355, 15.473], [8.753, 5.523, 7.771], [1.642, 5.239, 5.357], [6.941, 7.235, 14.69], [5.622, 3.816, 6.093], [9.032, 7.354, 5.936], [8.516, 5.862, 6.207], [7.54, 0.384, 11.405], [4.952, 2.414, 6.441], [10.101, 1.434, 11.318], [9.152, 8.893, 6.365], [4.192, 6.049, 5.936], [2.104, 0.169, 5.291], [2.278, 7.878, 5.25], [9.487, 4.816, 5.346], [2.711, 2.057, 9.934], [8.991, 0.547, 12.171], [5.515, 5.344, 6.608], [2.284, 7.912, 8.333], [5.127, 9.64, 10.32], [2.138, 6.531, 7.51], [2.01, 1.713, 7.479], [8.934, 10.387, 8.964], [0.902, 6.347, 10.482], [10.258, 2.897, 16.292], [8.083, 3.123, 10.328], [3.814, 0.082, 8.359], [1.738, 9.137, 7.436], [10.37, 5.377, 9.671], [7.723, 7.436, 13.307], [6.415, 6.871, 10.19], [3.784, 0.839, 11.949], [4.738, 10.004, 11.87], [0.465, 4.179, 5.771], [3.65, 2.209, 5.494], [3.39, 5.844, 13.125], [7.331, 10.079, 24.705], [2.084, 3.068, 24.722], [7.655, 8.311, 20.561], [2.084, 10.073, 24.71], [4.527, 6.565, 24.771], [2.45, 8.331, 20.639], [5.956, 3.068, 23.231], [9.771, 3.072, 24.768], [7.331, 3.076, 24.698], [0.711, 10.074, 23.239], [9.773, 6.576, 24.762], [3.827, 8.315, 19.056], [6.376, 4.788, 19.05], [9.583, 8.181, 15.602], [8.746, 2.928, 20.525], [4.919, 3.072, 19.415], [7.655, 4.849, 20.609], [2.083, 6.576, 24.721], [4.527, 3.063, 24.766], [0.713, 3.075, 23.247], [2.431, 4.824, 20.681], [6.351, 8.589, 15.34], [10.096, 4.823, 22.953], [5.014, 10.025, 19.333], [2.12, 8.321, 22.759], [0.979, 10.017, 21.062], [6.244, 10.03, 21.085], [3.471, 3.0, 20.892], [7.368, 8.323, 22.754], [10.277, 6.561, 19.428], [10.094, 8.324, 22.947], [1.057, 4.825, 19.211], [2.123, 4.826, 22.766], [8.626, 8.324, 24.336], [3.375, 1.316, 24.344], [7.492, 1.337, 20.714], [3.829, 4.824, 19.182], [7.369, 4.831, 22.75], [2.288, 1.325, 20.594], [4.526, 10.066, 24.769], [1.007, 6.582, 21.104], [9.772, 10.074, 24.762], [8.622, 1.323, 24.333], [7.366, 1.324, 22.747], [1.108, 8.27, 19.133], [6.245, 6.538, 21.01], [10.095, 1.327, 22.949], [4.84, 1.317, 22.947], [0.737, 1.307, 19.21], [10.095, 1.613, 15.258], [4.845, 4.82, 22.956], [3.375, 8.315, 24.344], [9.01, 4.91, 18.984], [4.938, 6.588, 19.332], [8.623, 4.823, 24.336], [10.378, 9.873, 19.245], [5.957, 10.069, 23.236], [0.963, 3.077, 21.105], [8.742, 10.293, 20.395], [0.645, 9.763, 14.269], [2.119, 1.328, 22.759], [4.843, 8.317, 22.953], [3.598, 1.405, 18.872], [7.333, 6.575, 24.715], [6.227, 1.347, 19.215], [0.714, 6.574, 23.244], [5.962, 6.57, 23.241], [3.378, 4.817, 24.349], [10.346, 3.21, 19.296], [5.124, 3.146, 17.367], [3.549, 6.6, 20.88], [9.088, 8.23, 19.062], [1.113, 1.466, 11.878], [0.116, 6.384, 17.283], [7.851, 6.24, 15.697], [4.844, 6.235, 17.071], [8.78, 6.56, 20.897], [3.406, 2.134, 16.476], [0.48, 6.232, 14.424], [4.127, 5.996, 15.456], [6.236, 3.14, 21.108], [6.945, 1.611, 16.062], [10.25, 10.189, 17.157], [9.861, 10.232, 15.404], [8.28, 7.379, 11.219], [5.347, 10.251, 17.246], [2.92, 7.289, 15.391], [9.822, 6.39, 15.724], [7.3, 3.936, 17.008], [4.819, 0.58, 14.767], [3.99, 8.838, 12.62], [6.295, 8.319, 19.122], [8.14, 10.258, 14.898], [5.678, 6.201, 14.446], [6.2, 0.03, 15.698], [3.516, 10.143, 20.767], [2.019, 7.839, 13.292], [9.281, 2.598, 17.594]]}, "structure_after_r2SCAN": {"cell_angstrom": [10.5, 10.5, 30.0], "elements": "Si O O Si O O O O O O O O O O Si O O O O Si O Si O Si O O O Si O O Si O Si Si O O O O O Si O O Si Si Si Si Si O O O O O O Si Si O O O Si Si Si Si O O O O O O Si Si O O O O Hf O O Hf Hf O O Hf O O O O O Hf Hf O O Hf Hf O O Hf O O O O O Hf O O O Hf Hf Hf O O Hf O O O Hf O O O O O O O O Hf O Hf Hf Hf Hf O O O O O O O O Hf Hf Hf Hf O O O O O O O O Nd O W O O O W Nd O O W Nd O O O O O W O Nd O", "tags": "10011111001101001000000010101101100110010001010000011001001111001111100122122122222111111222112121112121222112121222112211221121211122121222111111111111111111111111111111", "positions_angstrom": [[5.832, 5.414, 9.856], [6.033, 1.217, 6.265], [3.886, 8.082, 8.581], [2.642, 1.867, 11.536], [9.346, 2.892, 11.329], [-0.157, 7.103, 11.565], [10.047, 0.708, 9.803], [7.006, 4.332, 10.371], [4.447, 2.524, 7.992], [1.002, 2.716, 5.229], [2.941, 3.331, 12.126], [7.157, 1.749, 10.599], [8.086, 0.843, 7.951], [1.427, 7.672, 9.664], [3.244, 1.565, 8.522], [6.092, 9.52, 7.798], [1.367, 2.504, 16.897], [9.304, 9.105, 8.0], [6.905, 5.936, 5.994], [1.547, 9.244, 5.832], [5.449, 5.414, 8.244], [9.769, 4.477, 8.461], [0.288, 3.91, 7.361], [2.596, 6.413, 5.955], [6.331, 10.28, 12.315], [10.462, 9.365, 5.553], [7.945, 9.781, 10.187], [6.982, 0.121, 6.968], [2.077, 5.758, 11.312], [4.502, 4.96, 10.692], [2.14, 1.703, 5.843], [9.769, 3.805, 15.628], [3.38, 4.88, 11.864], [4.805, 9.402, 8.769], [7.857, 9.764, 5.899], [8.839, 3.251, 8.934], [3.498, 3.995, 15.522], [8.753, 5.523, 7.771], [1.642, 5.239, 5.357], [7.103, 6.707, 14.864], [5.622, 3.816, 6.093], [9.032, 7.354, 5.936], [8.516, 5.862, 6.207], [7.508, 0.377, 11.389], [4.952, 2.414, 6.441], [10.071, 1.413, 11.324], [9.152, 8.893, 6.365], [4.192, 6.049, 5.936], [2.104, 0.169, 5.291], [2.278, 7.878, 5.25], [9.487, 4.816, 5.346], [2.69, 1.991, 9.936], [8.954, 0.516, 12.16], [5.515, 5.344, 6.608], [2.284, 7.912, 8.333], [5.107, 9.645, 10.319], [2.138, 6.531, 7.51], [2.01, 1.713, 7.479], [8.924, 10.375, 8.963], [0.813, 6.405, 10.511], [10.42, 2.394, 16.21], [8.039, 3.109, 10.331], [3.814, 0.082, 8.359], [1.738, 9.137, 7.436], [10.557, 5.261, 9.636], [7.86, 6.866, 13.47], [6.45, 6.821, 10.258], [3.779, 0.812, 11.988], [4.706, 9.95, 11.879], [0.465, 4.179, 5.771], [3.65, 2.209, 5.494], [3.672, 5.612, 13.246], [7.674, 9.589, 24.599], [2.426, 2.578, 24.617], [7.98, 7.805, 20.466], [2.426, 9.582, 24.605], [4.869, 6.075, 24.666], [2.748, 7.856, 20.534], [6.298, 2.578, 23.125], [10.113, 2.582, 24.663], [7.673, 2.585, 24.593], [1.053, 9.583, 23.133], [10.115, 6.085, 24.657], [4.133, 7.829, 18.995], [6.687, 4.308, 18.954], [9.732, 7.695, 15.551], [9.065, 2.426, 20.335], [5.221, 2.594, 19.33], [7.998, 4.345, 20.494], [2.426, 6.085, 24.615], [4.869, 2.572, 24.661], [1.055, 2.584, 23.142], [2.738, 4.337, 20.589], [6.522, 8.112, 15.412], [10.438, 4.332, 22.847], [5.351, 9.497, 19.276], [2.462, 7.83, 22.653], [1.295, 9.521, 20.957], [6.578, 9.524, 20.993], [3.801, 2.513, 20.834], [7.71, 7.832, 22.648], [10.6, 6.072, 19.311], [10.436, 7.834, 22.841], [1.384, 4.364, 19.096], [2.465, 4.335, 22.66], [8.968, 7.833, 24.23], [3.718, 0.825, 24.238], [7.812, 0.861, 20.604], [4.139, 4.335, 19.122], [7.712, 4.34, 22.644], [2.579, 0.868, 20.482], [4.869, 9.575, 24.663], [1.329, 6.107, 20.993], [10.115, 9.583, 24.656], [8.965, 0.833, 24.227], [7.709, 0.833, 22.641], [1.415, 7.789, 19.011], [6.588, 6.048, 20.913], [10.437, 0.836, 22.843], [5.182, 0.826, 22.842], [1.004, 0.796, 19.106], [10.336, 1.117, 15.164], [5.187, 4.329, 22.85], [3.718, 7.825, 24.239], [9.328, 4.434, 18.83], [5.23, 6.102, 19.274], [8.965, 4.332, 24.23], [10.668, 9.381, 19.153], [6.299, 9.578, 23.131], [1.274, 2.603, 20.956], [9.044, 9.794, 20.296], [0.768, 9.272, 14.141], [2.462, 0.837, 22.653], [5.185, 7.826, 22.848], [3.792, 1.072, 18.728], [7.675, 6.084, 24.609], [6.482, 0.849, 19.146], [1.056, 6.083, 23.138], [6.304, 6.079, 23.136], [3.721, 4.326, 24.243], [10.692, 2.726, 19.09], [5.413, 2.724, 17.259], [3.862, 6.12, 20.808], [9.395, 7.726, 18.962], [1.085, 1.426, 11.88], [0.465, 5.898, 17.11], [8.057, 5.748, 15.852], [4.911, 5.852, 17.087], [9.122, 6.049, 20.788], [3.609, 1.781, 16.494], [0.633, 5.824, 14.253], [4.205, 5.61, 15.477], [6.575, 2.658, 21.003], [7.234, 1.089, 16.083], [10.414, 9.708, 17.064], [10.014, 9.73, 15.319], [8.118, 7.588, 11.48], [5.538, 9.801, 17.214], [3.063, 6.983, 15.377], [10.047, 5.902, 15.63], [7.586, 3.487, 16.966], [5.01, 0.249, 14.803], [3.97, 8.754, 12.582], [6.611, 7.828, 19.027], [8.304, 9.768, 14.758], [5.862, 5.654, 14.616], [6.392, -0.41, 15.679], [3.826, 9.704, 20.632], [2.179, 7.487, 13.324], [9.425, 2.094, 17.488]]}, "notes_on_the_results": {"known_limit": "Where our DFT code holds a lanthanide's 4f shell in the core, it uses pslibrary's PAW files with an added f projector. That projector was set by agreement with VASP, so a repeat in VASP isn't wholly independent. "}, "run_times": ["melt and quench of 2 cells with the learned potential PET-MAD, 64 runs (170 atoms): 2,180 to 5,684 s each on 4 vCPUs (AMD EPYC, Intel Xeon).", "r²SCAN relaxation in our DFT code, 128 runs (170 atoms): 143 to 1,262 s each on 16 vCPUs (AMD EPYC, Intel Xeon).", "HSE06 single point in our DFT code, 4 runs (170 atoms): 430 to 771 s each on 16 vCPUs (AMD EPYC, Intel Xeon)."]}